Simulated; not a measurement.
{"step": "TiCpCl3* → Ti(cyclo[CCHCHCHCH])Cl3* + H*", "covered_by": "C2H5*, 7 in the cell, or 5.0 a nm²", "abbreviations": {"Cp": "cyclopentadienyl, C5H5"}, "face": "Al₃Ti(110)", "about": "Part of a network of reactions for the thermal atomic layer deposition of Al3Ti on itself. The slab was cut from the crystal at rev-vdW-DF2's lattice (a = 3.833, c = 8.610 Å), and is 8.1 Å thick, with its lowest 57% of atoms held and Al outermost. In rev-vdW-DF2 it had the lowest surface energy of 23 endings of 9 low-index faces that aren't polar, each in its smallest cell, at chemical potentials midway between those of the film's equilibria with its two neighbouring solids. In rev-vdW-DF2's tests of this slab with Cl, CO and an adatom, a finer k-mesh than the energies' moved an energy of adsorption by up to 0.03 eV (1.9%), a wider cell (where the site was the same) by 0.007 eV (0.5%), and more held layers by 0.07 eV (4.5%), where the percentages are of those energies' mean size.", "method": "Plane-wave PAW DFT in our DFT code. rev-vdW-DF2 made the structures and vibrations, from starts that learned potentials proposed, and r²SCAN+rVV10, optB88-vdW and RPBE are single points on those structures. optB88-vdW is close kin to rev-vdW-DF2, so their agreement shows little. RPBE has no dispersion, so it binds large fragments too weakly, to the slab and to each other. A star marks what is adsorbed. Energies are electronic, with no zero-point energy unless they say so. PET-MAD ran with D3 dispersion. The slab is Al66Ti18, with its lowest 48 atoms held, in a cell of 1.40 nm² by 27.5 Å, with a dipole correction. Its k-mesh is 2×2 shifted for structures and 3×3 shifted for energies, which are extrapolated from a Gaussian smearing of 0.2 eV. Each energy had a search for lower electronic states. rev-vdW-DF2's also tested for a magnet, and the other methods have spin only where it found one. In a bond or a structure the slab's atoms are marked (s) and the layer's (l), and z is from the slab's highest atom under the layer alone. Atoms count as bonded within 1.22 times the sum of their covalent radii plus 0.1 Å, and hollows of different stacking aren't told apart. Wavenumbers are with the slab held still, so by the reduced mass the stretch of a bond to one of its atoms is too low, by up to about half where that atom is much the lighter. The layer is held still too, so the stretch of a heavy atom's bond to one of its light atoms can be several times too low. The layer's copies are spectators, and whatever the equation names is added to them. Every structure has that same count, which stay whole on the slab but are arranged anew, and its energy is taken against the layer alone, as its own search arranged it, which needn't be the lowest way. What is added can squeeze the spectators into the rest of a small cell, which can cost more than on a wide face at this coverage. Only a metal atom that is added, bare or in a complex, may bond to spectators, and not if one of its ligands is their like. Any other bond to one counts as another species, and so as another step. Whether such a layer would form, or last at a process's temperature, isn't tested here. Each reactant and product is at its lowest found, in a cell of its own with the whole layer. But TiCpCl3* was sought by landing the free molecule, so a lower form may lie behind a barrier. A path may pass through such a form, and the values still count from the given one.", "the_layer_alone_in_rev-vdW-DF2": {"copies_by_their_bonds": {"C to 1 Al": 7}}, "search": "The learned potential PET-MAD began 18 scans and 40 guesses with the bonds half made, tried tops in 112 further arrangements of the spectators, and refined the lowest. DFT tried 3 of its lowest paths, and a lower one may exist. Moves between sites, of the spectators too, are taken to be faster than the step.", "known_errors": ["Against 15 barriers of small molecules on Ru, Rh, Ir and NiAl, derived from measurements (three are those of functionals that match molecular beams, one of them RPBE), the mean absolute error was 0.41 eV (46% of the mean size) in rev-vdW-DF2, 0.50 (55%) in r²SCAN+rVV10, 0.35 (39%) in optB88-vdW and 0.16 (18%) in RPBE. On average rev-vdW-DF2 put the 7 from the gas 0.56 eV (77%) too low, the 5 splittings on the surface 0.29 eV (31%) too low and the 3 recombinations 0.28 eV (22%) too high. In rev-vdW-DF2, 29 differences between them of over 0.2 eV (0.87 on average) were 58% off, and 86% had the right sign. So rev-vdW-DF2 missed our pass mark (0.2 eV and 25%, with differences under 50% off and 85% right in sign). RPBE met it. Trends between faces are barely tested. No measured case had a halogen, a precursor or a large ligand, or was on Mo or a silicide.", "In all 26 whole reactions that were checked against tabulated enthalpies (of metal halides, carbonyls and RuO₄), all four methods put the way from the gaseous precursor to the film too far uphill, by a mean 1.6 to 1.9 eV a molecule (47% to 57% of the mean size). Their spread doesn't show this error, and how it's shared among the steps is unknown.", "That check is of clean faces. Among spectators only two values were checked, water's binding among O on Ru and CO's barrier to burning among O on Rh (with 0.44 of a layer, against the measured 0.5), and the mean absolute error was 0.18 eV (20% of the mean size) in rev-vdW-DF2, 0.33 (37%) in r²SCAN+rVV10, 0.18 (21%) in optB88-vdW and 0.27 (30%) in RPBE. These are too few for a pass.", "A lower arrangement may exist. A fragment that is no step's reactant has seldom had such a start.", "Of 161 random states and tops on covered faces, a search twice as long from another seed found one lower by over 0.1 eV for 29 (18%), by 1.12 eV at most, and only a higher one for 25. It found one for 1 of the 2 that had none.", "In 14 random cases with no spin in the narrower cells, VASP's r²SCAN+rVV10 gave the saddles' heights over their two ends within 0.008 eV of this program's on average (1.0% of their mean size), and 0.04 eV at worst."], "outcome": "The top is a saddle that was converged on DFT's forces, with a negative curvature along its mode. DFT relaxations from its two sides gave the structures before and after it. Those could stop at 0.05 eV/Å, so either may be a shelf and no true minimum.", "top_above_the_reactants_eV": {"covered": {"rev-vdW-DF2": 2.39, "r²SCAN+rVV10": 2.29, "optB88-vdW": 2.44, "RPBE": 4.01, "range": "1.72 eV, 62% of their mean size (0.15 eV without RPBE)"}, "clean": {"rev-vdW-DF2": 1.0, "r²SCAN+rVV10": 1.03, "optB88-vdW": 1.14, "RPBE": 1.69}}, "top_above_the_free_molecule_eV": {"covered": {"rev-vdW-DF2": 1.92, "r²SCAN+rVV10": 1.79, "optB88-vdW": 1.78, "RPBE": 4.27, "range": "2.49 eV, 102% of their mean size (0.14 eV without RPBE)", "signs": "agree"}, "clean": {"rev-vdW-DF2": 0.08, "r²SCAN+rVV10": -0.09, "optB88-vdW": 0.07, "RPBE": 1.58}}, "rise_of_the_top_from_the_clean_face_eV": {"rev-vdW-DF2": 1.84, "r²SCAN+rVV10": 1.88, "optB88-vdW": 1.71, "RPBE": 2.69, "range": "0.98 eV, 48% of their mean size (0.17 eV without RPBE)", "signs": "agree"}, "rates": {"about": "By transition-state theory, at kT/h over the highest in free energy of the top and the two sides, with no tunnelling, diffusion or count of equivalent paths. Where two fragments meet, a constant is per site, and is to be multiplied by both coverages. The adsorbate's atoms vibrate harmonically on a rigid slab, with imaginary modes and those under 50 cm⁻¹ raised to that, which understates the entropy of what is loosely bound. They leave out the layer's own vibrations and the entropy of its arrangements. The products apart have no energy here, so no rise to them is counted.", "°C": [200, 300, 400], "forward": {"rev-vdW-DF2_zero_point_change_to_the_top_eV": -0.19, "rev-vdW-DF2_prefactor_over_the_top_at_300_°C_per_s": "7.5e+11", "log10_rate_constant_per_s": {"rev-vdW-DF2": [-11.5, -7.4, -4.5], "r²SCAN+rVV10": [-10.6, -6.6, -3.8], "optB88-vdW": [-12.1, -7.8, -4.8], "RPBE": [-28.8, -21.7, -16.6], "range": [18.2, 15.1, 12.8], "range_without_RPBE": [1.5, 1.2, 1.0]}}, "from_the_gas": {"about": "Of an ideal gas that is trapped at every collision, and then either leaves or takes this step, on 15 sites a nm². It assumes a free way to where the path begins, which may be a ready hole in the layer, so the real chance may be orders of magnitude lower.", "collisions_per_site_and_s_at_10_Pa": [5500.0, 5000.0, 4600.0], "log10_chance_per_collision_if_the_way_in_is_free": {"rev-vdW-DF2": [-24.5, -21.0, -18.5], "r²SCAN+rVV10": [-23.1, -19.9, -17.6], "optB88-vdW": [-23.1, -19.8, -17.5], "RPBE": [-49.6, -41.7, -36.2], "range": [26.5, 21.9, 18.7], "range_without_RPBE": [1.4, 1.2, 1.0]}}}, "in_rev-vdW-DF2": {"apart": {"TiCpCl3*": "it lies clear of the slab"}, "along_the_path": {"before": {"eV_against_the_top_on_the_structures_mesh": -2.09, "parting_C4–H5_Å": 1.09, "bonded": "no bond to the slab"}, "top": {"eV_against_the_top_on_the_structures_mesh": 0.0, "parting_C4–H5_Å": 1.58, "bonded": "C to 1 Al; H to 2 Al"}, "after": {"eV_against_the_top_on_the_structures_mesh": -1.45, "parting_C4–H5_Å": 2.72, "bonded": "C to 1 Al; H to 2 Al and 1 Ti; Cl to 1 Al"}}, "at_the_top": {"bonds_to_the_slab_Å": {"C4–Al(s)": [2.14], "H5–Al(s)": [1.78, 1.95]}, "own_bonds_Å": {"Ti1–C2": 2.41, "Ti1–C4": 2.54, "C2–C4": 1.43, "Ti1–C6": 2.36, "C4–C6": 1.43, "Ti1–C8": 2.3, "C6–C8": 1.42, "Ti1–C10": 2.33, "C2–C10": 1.42, "C8–C10": 1.42, "Ti1–Cl12": 2.25, "Ti1–Cl13": 2.23, "Ti1–Cl14": 2.23}, "bader_charge_e": "not given, as its basins were doubtful", "work_function_eV": {"the_layer_alone": 4.43, "with_it": 4.52}, "wavenumbers_cm-1": "1221i 39 47 60 75 82 114 123 136 146 164 170 191 276 301 323 413 418 428 551 581 614 811 814 824 837 859 899 1011 1030 1060 1122 1184 1293 1316 1376 1384 1410 3121 3133 3153 3210", "to_the_nearest_spectators_Å": ["H7–H(l) 1.99", "H7–H(l) 2.07", "H3–C(l) 2.50"], "structure_Å": "Ti1 0.00 0.00 4.03; C2 -1.71 -0.82 2.54; H3 -1.58 -1.76 2.00; C4 -1.42 0.46 1.98; H5 -0.22 0.33 0.96; C6 -1.63 1.40 3.05; H7 -1.45 2.46 3.01; C8 -2.18 0.72 4.16; H9 -2.49 1.17 5.10; C10 -2.23 -0.67 3.85; H11 -2.58 -1.46 4.50; Cl12 1.70 0.13 2.57; Cl13 0.52 1.56 5.54; Cl14 0.31 -1.89 5.17; Al(s) -1.55 0.79 -0.13; Al(s) 1.24 0.69 -0.29; H(l) 0.13 3.17 2.03; H(l) -1.53 4.52 3.09; C(l) -2.62 -3.89 2.79"}}, "notes": ["TiCpCl3* is bound differently on the clean face (Cl to 1 Al (×2)), so the two faces' values are of unlike states.", "In RPBE the reactant lies above the free molecule at this structure, so barriers and rates from that state mean little there."], "doubts": ["Some of these results are doubtful; see the notes after them."], "notes_on_the_results": {"doubts": ["TiCpCl3* on the clean face has a moment in r²SCAN+rVV10 that differs from rev-vdW-DF2's by over 2 μB, so that energy may include the slab's own magnetism.", "The clean face's top has a moment in r²SCAN+rVV10 that differs from rev-vdW-DF2's by over 2 μB, so that energy may include the slab's own magnetism."]}, "run_times": ["a search for a fragment's layers with the learned potential PET-MAD (182 atoms): 11,547 s on 16 vCPUs (AMD EPYC).", "anneals by molecular dynamics, and relaxations with a learned potential, and not DFT (133 atoms): 86 s on one shared H100.", "relaxations with a learned potential, and not DFT (133 atoms): 2 s on one shared H100.", "rev-vdW-DF2 relaxation of a slab in our DFT code, 5 runs (133 atoms): 88 to 389 s each on 16 vCPUs (AMD EPYC, Intel Xeon).", "rev-vdW-DF2 single point on a slab in our DFT code, with a search for lower electronic states, 2 runs (133 atoms): 37 to 333 s each on 16 vCPUs (AMD EPYC, Intel Xeon).", "a search for a fragment's poses with the learned potential PET-MAD (98 atoms): 446 s on 16 vCPUs (AMD EPYC).", "a search for a step's saddles with the learned potential PET-MAD, 2 runs (98 to 147 atoms): 1,756 to 3,892 s each on 16 vCPUs (AMD EPYC, Intel Xeon).", "a search for a fragment's poses among spectators with the learned potential PET-MAD (147 atoms): 924 s on 16 vCPUs (Intel Xeon).", "rev-vdW-DF2 search for a saddle and its ends in our DFT code, with the learned potential PET-MAD choosing the steps (147 atoms): 3,714 s on 16 vCPUs (Intel Xeon).", "r²SCAN+rVV10 single point on a slab in our DFT code, with a search for lower electronic states, 2 runs (133 to 147 atoms): 194 to 248 s each on 16 vCPUs (AMD EPYC, Intel Xeon).", "optB88-vdW single point on a slab in our DFT code, with a search for lower electronic states, 2 runs (133 to 147 atoms): 47 to 162 s each on 16 vCPUs (AMD EPYC, Intel Xeon).", "RPBE single point on a slab in our DFT code, with a search for lower electronic states, 2 runs (133 to 147 atoms): 61 to 179 s each on 16 vCPUs (AMD EPYC, Intel Xeon).", "rev-vdW-DF2 single point on a slab in our DFT code, with a search for lower electronic states (147 atoms): 180 s on 32 vCPUs (Intel Xeon).", "rev-vdW-DF2 force constants of an adsorbate by finite differences in our DFT code, 3 runs (147 atoms): 859 to 1,150 s each on 16 vCPUs (AMD EPYC, Intel Xeon)."]}